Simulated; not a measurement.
{"formula": "Ba2InSbTe5", "space_group": "Pnma", "property": "orbital make-up of the electronic states", "method": {"name": "r²SCAN+rVV10, with Löwdin's projections of the states", "program": "our DFT code", "known_error": "In our tests on 61 crystals, our DFT code and VASP agreed within 0.05 eV on a centre and 1 point on a share nine times in ten, but another choice of orbitals often changes a share by 10 to 60% of itself, and typically moves a centre by 0.1 eV, or by 0.3 for an early metal's d and 0.7 for a metal's p."}, "notes": ["Our DFT code projects the states on free atoms' orbitals, made orthogonal by Löwdin's method, and our own script averages over energy, so counts and shares are approximate.", "A shell's centre is the mean energy of the middle 80% of its filled states, over all its element's atoms, and its marks are the means around their 10% and 90% points. Its count includes its share of the bonds, so a formally empty shell has one too.", "Energies are from the valence-band top, and states are counted down to −17 eV. A shell may have gaps between its marks, so its centre is a mean and needn't be a level. Weight in a distant band can pull a mark far out, and the centre too.", "The shares of the highest filled and the lowest empty state are means over any states that are degenerate with them. Those within 0.3 eV can differ, since a flatter band nearby can outweigh that state.", "The rest of the states lies in shells that aren't named, such as most elements' outer s, or in no orbital, as between the atoms. Most metals' empty p shells aren't projected on, so their neighbours' counts and shares take in part of that weight.", "The empty d shell of Ba is projected on for the shares, and not for the counts.", "The d shell of Ba is wide enough to take in part of the neighbours' states, so its weight in the filled states can be too high.", "These states are calculated without spin–orbit coupling, which would split Ba 5p, In 5p, Sb 5p and Te 5p.", "The remaining notes are on the crystal's structure and ground state.", "Without spin–orbit coupling, a narrow gap in r²SCAN+rVV10 of a compound of Sb, Te, Hg or Tl can be too wide as well as too narrow."], "values": {"filled_shells": {"Ba 5p": {"electrons_per_atom": 6.0, "centre_eV": -13.11, "lower_mark_eV": -13.3, "upper_mark_eV": -12.6}, "In 5s": {"electrons_per_atom": 1.1, "centre_eV": -5.89, "lower_mark_eV": -11.0, "upper_mark_eV": -3.5}, "In 5p": {"electrons_per_atom": 1.8, "centre_eV": null, "lower_mark_eV": null, "upper_mark_eV": -1.2}, "Sb 5s": {"electrons_per_atom": 1.9, "centre_eV": -8.47, "lower_mark_eV": -11.6, "upper_mark_eV": -1.6}, "Sb 5p": {"electrons_per_atom": 2.7, "centre_eV": null, "lower_mark_eV": null, "upper_mark_eV": -1.4}, "Te 5s": {"electrons_per_atom": 1.8, "centre_eV": -10.41, "lower_mark_eV": -11.7, "upper_mark_eV": -7.7}, "Te 5p": {"electrons_per_atom": 4.8, "centre_eV": -1.82, "lower_mark_eV": -4.1, "upper_mark_eV": -0.7}}, "shares_within_0.3_eV_of_the_valence_band_top_percent": {"Te 5p": 74, "Sb 5s": 9, "Sb 5p": 7, "Ba 5d": 4, "In 5p": 2, "Te 5s": 1, "In 5s": 1, "the rest": 3}, "shares_within_0.3_eV_of_the_conduction_band_bottom_percent": {"Sb 5p": 31, "Te 5p": 28, "In 5s": 17, "Te 5s": 8, "Ba 5d": 6, "In 5p": 4, "the rest": 5}, "shares_of_the_highest_filled_state_percent": {"Te 5p": 71, "Sb 5s": 13, "Sb 5p": 6, "Ba 5d": 4, "In 5p": 2, "In 5s": 1, "Te 5s": 1, "the rest": 2}, "shares_of_the_lowest_empty_state_percent": {"In 5s": 36, "Te 5p": 33, "Te 5s": 10, "In 5p": 6, "Ba 5d": 6, "Sb 5p": 5, "the rest": 4}}, "structure": {"cell": {"a": 13.925, "b": 4.596, "c": 20.345}, "sites": [["Ba", "4c", 0.0509, 0.25, 0.1337], ["Ba", "4c", 0.4268, 0.25, 0.1251], ["In", "4c", 0.3228, 0.25, 0.8178], ["Sb", "4c", 0.2683, 0.25, 0.4655], ["Te", "4c", 0.092, 0.25, 0.9628], ["Te", "4c", 0.2595, 0.25, 0.6055], ["Te", "4c", 0.2904, 0.25, 0.2936], ["Te", "4c", 0.3965, 0.25, 0.9487], ["Te", "4c", 0.4992, 0.25, 0.7554]], "relaxed_in": "r²SCAN+rVV10", "starting_structure": "a measured one from the Crystallography Open Database"}, "ground_state": {"method": "r²SCAN+rVV10", "program": "our DFT code", "energy_above_hull_meV_per_atom": 0, "magnetic_order": "none"}, "notes_on_the_results": {"notes": ["Part of In 5p lies far down, among the s bands, which pull its lower mark down to −10.8 eV, and can pull its centre too, which comes out at −4.52 eV, so neither is given as a value.", "Part of Sb 5p lies far down, among the s bands, which pull its lower mark down to −8.5 eV, and can pull its centre too, which comes out at −3.46 eV, so neither is given as a value.", "The highest energy at which Ba 5p holds most of the states is −12.86 eV, and the next band begins 0.80 eV above that."]}, "run_times": {"this_property": ["Our DFT code, r²SCAN+rVV10 single point with density of states, 2 runs (36 atoms, 63 k-points, 144-point k-mesh for the density of states): 5.1 to 5.4 min each on 16 vCPUs (AMD EPYC).", "Of these, the runs added for the analysis of the shells (methods run: r²SCAN+rVV10) used 86 vCPU-minutes.", "Of these, the runs added for the analysis of the band edges (methods run: r²SCAN+rVV10) used 81 vCPU-minutes.", "A calculation may also rest on runs that weren't added for it."]}}